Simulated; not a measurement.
{"material": "amorphous SiO₂/largely crystalline HfO₂ with an oxide layer of 75% Lu and 25% W", "family": "dipole layers between amorphous silica and largely crystalline hafnia", "design": {"dopant": "W", "codopant": "Lu", "share": 75}, "added_cations_1e14_per_cm2": {"Lu": 5.44, "W": 1.81}, "method": "Learned potentials made this structure. NEP89 quenched the two films, and PET-MAD relaxed them, and then, with every mass set to 25 u, melted the middle of the stack at 5000 K, held it at 3200 K for 4.5 ps, cooled it to 1400 K in 9 ps and then to 100 K, and relaxed it. r²SCAN at 500 eV (PAW, Γ point, dipole correction) then relaxed it for up to 12 steps, towards 0.12 eV/Å. Atoms tagged 0 stayed where the potentials put them, and those tagged 2 moved as one body. The undoped stacks' and crystalline oxides' values were calculated beforehand in the DFT code, with the same PAW files. A threshold shift is the vacuum step of a blank, which is the same stack with a layer of HfO₂, less this stack's.", "check_against_measurements": "This method missed its check: for six elements, differences between mean shifts were 0.32 V off, where 0.25 was allowed and predicting no change gives 0.44. That supports a large change's direction, and not its size. The other quantities are unchecked. No measured shift was compared for Lu. No measured shift was compared for W.", "limits": "There is no silicon channel, gate metal or fixed charge, and the layer was put at the interface by hand. The potentials have no explicit long-range electrostatics. PET-MAD's energies favour large dipoles more than r²SCAN's do, so it probably exaggerates differences between layers. The slab's free faces can set its gap. The melt's height is fixed by an assumed volume for each oxide, which the added thickness mostly repeats.", "note": "This is one small glass. Its step scatters from glass to glass by 0.6 to 1.2 V, depending on the layer, so only the mean of many is a prediction. A state's shares are as the DFT code divides it among the atoms, and another division would give other shares.", "zero_of_the_shifts": "The blank only adds HfO₂ to HfO₂, which should shift nothing, yet its vacuum step lies 0.26 ± 0.05 V from that of the stack with no layer, for an unknown cause. So the zero of these shifts is unsure by about that much, and those from the blank were mostly more negative than the measured ones. This layer's mean shift is negative from the blank and positive from the stack with no layer, so the calculation doesn't show which way it moves a threshold.", "threshold_shift_of_all_cells_V": {"mean": -0.104, "standard_error": 0.07, "cells": 127, "mean_from_the_stack_with_no_layer": 0.164}, "r2SCAN": {"vacuum_step_hafnia_less_silica_eV": -1.754, "slab_gap_eV": 3.308, "highest_filled_state_shares": {"Si": 0.0, "O": 0.93, "Hf": 0.07, "Lu": 0.0, "W": 0.0}, "lowest_empty_state_shares": {"Si": 0.0, "O": 0.42, "Hf": 0.07, "Lu": 0.01, "W": 0.5}, "threshold_shift_V": 0.149, "largest_force_left_eV_per_angstrom": 0.108, "dopants": {"Lu": {"effective_coordination_number": 5.3, "oxygen_bond_angstrom": 2.215, "share_of_its_oxygens_on_Si": 0.35, "share_of_its_oxygens_on_Hf": 0.74}, "W": {"effective_coordination_number": 3.84, "oxygen_bond_angstrom": 1.785, "share_of_its_oxygens_on_Si": 0.12, "share_of_its_oxygens_on_Hf": 0.38}}, "Si_O_Si_bridges": 40, "oxygens_on_one_Si": 16, "O_O_bonds": 0}, "structure_from_the_learned_potentials": {"cell_angstrom": [10.5, 10.5, 30.0], "elements": "Si Si O O Si O O Si O Si Si Si O O O O Si Si O O O O Si O O O O O Si O Si O O O O O Si O Si O Si O O O O O O O O O Si O Si Si Si Si O Si O O O O O Si Si O O O O O O Si O Hf O Hf O O O O O O O O O Hf O Hf Hf O O O O O O Hf Hf O Hf Hf O O O O O O Hf Hf O Hf Hf Hf O O Hf O Hf O O Hf O Hf O O Hf Hf O Hf O O O O O O Hf O O O O Hf O Hf O O Lu O O Lu O Lu O Lu O O O O O Lu O O O O Lu O W W O", "tags": "01100001000110100010110101011010010101101011100000010111000111101101010122212111112121121221121211112112222111212221222222221211222111221122111111111111111111111111111", "positions_angstrom": [[4.136, 7.156, 6.606], [4.702, 7.631, 12.343], [7.658, 3.111, 11.503], [8.192, 3.64, 8.924], [0.783, 10.255, 6.258], [3.46, 0.611, 9.29], [5.888, 6.121, 8.825], [4.634, 4.817, 12.934], [10.328, 5.417, 8.203], [1.398, 2.364, 6.751], [1.23, 7.497, 6.177], [10.098, 6.639, 19.342], [6.435, 0.975, 12.413], [1.045, 3.868, 6.328], [2.653, 2.781, 10.314], [9.166, 0.664, 9.123], [3.33, 0.616, 7.683], [4.938, 7.411, 9.221], [1.045, 6.284, 13.485], [4.761, 0.127, 7.143], [10.126, 2.448, 16.389], [8.189, 8.996, 18.938], [5.347, 4.935, 7.802], [2.92, 0.78, 12.085], [4.253, 4.158, 8.712], [8.842, 10.422, 16.948], [7.31, 9.97, 7.359], [0.762, 6.506, 10.513], [6.149, 10.254, 13.478], [4.71, 5.647, 6.487], [8.708, 3.753, 10.461], [0.608, 2.029, 8.132], [0.932, 1.259, 5.622], [1.013, 0.702, 10.366], [3.703, 7.352, 8.165], [3.993, 4.7, 11.432], [5.804, 9.42, 7.427], [5.276, 2.603, 10.623], [5.965, 5.825, 17.27], [8.168, 1.87, 6.977], [10.442, 1.573, 9.534], [9.794, 10.191, 6.854], [3.24, 7.725, 13.021], [1.064, 9.025, 13.669], [8.982, 5.246, 11.054], [0.265, 6.257, 5.734], [1.03, 7.616, 7.806], [5.348, 8.243, 6.359], [2.071, 10.156, 7.276], [5.714, 8.797, 8.931], [7.937, 3.423, 7.351], [10.041, 2.832, 10.471], [8.584, 0.428, 7.601], [2.581, 1.158, 10.572], [4.038, 3.599, 10.232], [9.644, 6.73, 10.998], [6.418, 3.913, 7.174], [10.377, 4.962, 6.641], [2.784, 7.264, 5.749], [4.49, 7.462, 10.752], [7.601, 9.689, 14.016], [5.422, 6.264, 12.901], [5.57, 3.436, 13.139], [0.256, 6.779, 8.972], [1.923, 7.638, 13.912], [7.218, 6.718, 16.797], [2.973, 2.084, 7.053], [9.34, 7.445, 9.538], [0.846, 8.879, 5.407], [5.514, 8.969, 12.698], [8.918, 4.305, 6.396], [6.236, 2.493, 11.926], [3.656, 0.284, 24.529], [10.276, 7.281, 23.066], [6.142, 2.032, 22.766], [7.098, 5.5, 20.721], [6.139, 5.531, 22.773], [2.958, 3.401, 20.31], [0.456, 3.739, 21.027], [0.773, 5.5, 19.206], [8.77, 5.71, 19.325], [10.424, 7.562, 20.643], [0.89, 9.03, 22.773], [3.62, 4.855, 14.172], [0.888, 5.532, 22.779], [4.13, 7.449, 19.268], [7.693, 7.314, 21.047], [2.363, 2.032, 24.158], [1.98, 2.007, 16.911], [8.904, 3.78, 24.534], [8.865, 2.037, 22.57], [2.818, 8.838, 18.588], [5.448, 0.305, 20.981], [3.618, 2.039, 22.574], [5.549, 8.942, 18.99], [10.275, 3.782, 23.063], [9.305, 0.209, 19.275], [9.303, 7.658, 12.26], [9.455, 9.008, 13.703], [6.793, 8.979, 20.61], [6.14, 9.031, 22.77], [1.185, 4.601, 15.869], [5.508, 3.853, 20.943], [3.616, 9.03, 22.577], [3.654, 3.781, 24.532], [8.862, 5.531, 22.577], [2.362, 5.53, 24.162], [1.495, 9.111, 20.349], [5.635, 2.077, 18.976], [6.914, 2.025, 20.564], [2.361, 9.03, 24.161], [8.479, 8.184, 17.13], [8.904, 0.284, 24.524], [8.903, 7.281, 24.536], [7.611, 9.03, 24.158], [1.304, 0.266, 16.036], [10.279, 0.282, 23.057], [6.463, 3.78, 24.583], [3.613, 5.531, 22.576], [7.612, 2.032, 24.154], [3.653, 7.281, 24.531], [5.028, 0.282, 23.059], [6.465, 0.283, 24.584], [1.213, 3.78, 24.59], [2.104, 5.295, 20.724], [7.61, 5.53, 24.161], [7.904, 0.227, 20.739], [1.626, 1.954, 20.697], [1.216, 0.282, 24.584], [1.213, 7.284, 24.593], [6.462, 7.282, 24.586], [0.841, 2.088, 18.84], [2.686, 0.29, 20.388], [0.13, 0.324, 20.937], [5.025, 3.781, 23.058], [8.865, 9.028, 22.575], [9.314, 4.742, 14.396], [3.518, 5.547, 19.319], [0.891, 2.033, 22.77], [5.025, 7.279, 23.06], [2.85, 2.229, 15.08], [4.545, 3.805, 19.014], [0.448, 9.636, 18.72], [5.226, 7.271, 20.954], [1.694, 0.995, 13.779], [3.73, 1.111, 17.277], [7.477, 1.976, 15.519], [1.295, 8.861, 16.877], [9.822, 0.628, 14.131], [4.375, 0.208, 19.071], [0.833, 3.06, 13.426], [9.686, 3.698, 19.288], [5.451, 4.442, 16.585], [8.047, 3.722, 20.724], [8.452, 1.974, 18.966], [4.618, 6.773, 17.278], [2.25, 7.423, 15.508], [3.25, 5.374, 16.137], [3.15, 3.639, 17.5], [2.478, 7.34, 20.664], [10.141, 7.366, 17.863], [9.67, 8.322, 15.513], [4.911, 2.129, 15.629], [6.128, 5.35, 18.859], [9.046, 1.24, 15.698], [0.506, 4.631, 14.212], [5.241, 0.357, 14.651]]}, "structure_after_r2SCAN": {"cell_angstrom": [10.5, 10.5, 30.0], "elements": "Si Si O O Si O O Si O Si Si Si O O O O Si Si O O O O Si O O O O O Si O Si O O O O O Si O Si O Si O O O O O O O O O Si O Si Si Si Si O Si O O O O O Si Si O O O O O O Si O Hf O Hf O O O O O O O O O Hf O Hf Hf O O O O O O Hf Hf O Hf Hf O O O O O O Hf Hf O Hf Hf Hf O O Hf O Hf O O Hf O Hf O O Hf Hf O Hf O O O O O O Hf O O O O Hf O Hf O O Lu O O Lu O Lu O Lu O O O O O Lu O O O O Lu O W W O", "tags": "01100001000110100010110101011010010101101011100000010111000111101101010122212111112121121221121211112112222111212221222222221211222111221122111111111111111111111111111", "positions_angstrom": [[4.136, 7.156, 6.606], [4.843, 7.574, 12.344], [7.656, 3.052, 11.489], [8.192, 3.64, 8.924], [0.783, 10.255, 6.258], [3.46, 0.611, 9.29], [5.888, 6.121, 8.825], [4.681, 4.773, 12.89], [10.328, 5.417, 8.203], [1.398, 2.364, 6.751], [1.23, 7.497, 6.177], [10.186, 6.653, 18.893], [6.455, 0.902, 12.389], [1.045, 3.868, 6.328], [2.654, 2.78, 10.313], [9.166, 0.664, 9.123], [3.33, 0.616, 7.683], [4.938, 7.411, 9.221], [1.133, 6.2, 13.243], [4.761, 0.127, 7.143], [10.049, 2.399, 15.981], [8.382, 8.966, 18.595], [5.347, 4.935, 7.802], [3.058, 0.696, 11.986], [4.253, 4.158, 8.712], [8.83, 10.443, 16.624], [7.31, 9.97, 7.359], [0.716, 6.506, 10.516], [6.216, 10.212, 13.504], [4.71, 5.647, 6.487], [8.695, 3.722, 10.455], [0.608, 2.029, 8.132], [0.932, 1.259, 5.622], [1.014, 0.723, 10.402], [3.703, 7.352, 8.165], [4.043, 4.684, 11.394], [5.804, 9.42, 7.427], [5.278, 2.549, 10.595], [6.084, 5.91, 16.85], [8.168, 1.87, 6.977], [10.445, 1.576, 9.533], [9.794, 10.191, 6.854], [3.378, 7.701, 12.99], [1.114, 8.929, 13.355], [8.933, 5.219, 11.026], [0.265, 6.257, 5.734], [1.03, 7.616, 7.806], [5.348, 8.243, 6.359], [2.071, 10.156, 7.276], [5.714, 8.797, 8.931], [7.937, 3.423, 7.351], [10.043, 2.831, 10.463], [8.584, 0.428, 7.601], [2.604, 1.156, 10.543], [4.056, 3.57, 10.214], [9.577, 6.697, 10.934], [6.418, 3.913, 7.174], [10.377, 4.962, 6.641], [2.784, 7.264, 5.749], [4.566, 7.445, 10.764], [7.706, 9.774, 14.114], [5.531, 6.18, 12.871], [5.557, 3.354, 13.109], [0.256, 6.779, 8.972], [1.964, 7.559, 13.697], [7.384, 6.705, 16.361], [2.973, 2.084, 7.053], [9.308, 7.423, 9.478], [0.846, 8.879, 5.407], [5.72, 8.861, 12.736], [8.918, 4.305, 6.396], [6.24, 2.418, 11.896], [3.822, 0.278, 24.068], [10.442, 7.275, 22.605], [6.308, 2.026, 22.305], [7.212, 5.556, 20.299], [6.306, 5.525, 22.312], [3.065, 3.44, 19.826], [0.564, 3.743, 20.564], [0.826, 5.478, 18.714], [8.843, 5.747, 18.899], [10.6, 7.51, 20.216], [1.057, 9.024, 22.312], [3.645, 4.828, 14.101], [1.055, 5.526, 22.318], [4.315, 7.394, 18.815], [7.84, 7.336, 20.684], [2.529, 2.026, 23.697], [1.914, 2.011, 16.51], [9.071, 3.774, 24.073], [9.032, 2.031, 22.109], [2.969, 8.799, 18.23], [5.586, 0.306, 20.511], [3.784, 2.033, 22.113], [5.714, 8.91, 18.541], [10.442, 3.775, 22.602], [9.44, 0.235, 18.863], [9.188, 7.624, 12.171], [9.533, 9.052, 13.452], [6.956, 8.992, 20.172], [6.307, 9.024, 22.31], [1.252, 4.402, 15.686], [5.614, 3.848, 20.458], [3.783, 9.023, 22.116], [3.82, 3.775, 24.071], [9.029, 5.524, 22.116], [2.528, 5.524, 23.702], [1.67, 9.088, 19.95], [5.684, 2.06, 18.443], [7.002, 2.017, 20.059], [2.528, 9.024, 23.7], [8.55, 8.246, 16.734], [9.071, 0.278, 24.063], [9.069, 7.275, 24.075], [7.777, 9.024, 23.698], [1.184, 0.291, 15.622], [10.445, 0.276, 22.596], [6.63, 3.774, 24.123], [3.779, 5.524, 22.115], [7.779, 2.026, 23.693], [3.819, 7.274, 24.07], [5.195, 0.276, 22.598], [6.632, 0.277, 24.123], [1.379, 3.774, 24.129], [2.179, 5.293, 20.193], [7.777, 5.524, 23.7], [8.042, 0.252, 20.319], [1.75, 1.963, 20.246], [1.382, 0.276, 24.123], [1.379, 7.277, 24.132], [6.629, 7.276, 24.125], [0.852, 2.074, 18.428], [2.812, 0.297, 19.984], [0.27, 0.337, 20.511], [5.191, 3.775, 22.598], [9.031, 9.021, 22.115], [9.388, 4.72, 14.192], [3.472, 5.547, 18.576], [1.057, 2.027, 22.31], [5.192, 7.273, 22.599], [2.849, 2.16, 14.708], [4.711, 3.841, 18.558], [0.591, 9.644, 18.356], [5.382, 7.212, 20.51], [1.641, 0.961, 13.49], [3.515, 0.921, 16.931], [7.458, 1.992, 15.117], [1.396, 8.928, 16.53], [9.823, 0.656, 13.67], [4.461, 0.15, 18.612], [0.864, 3.067, 13.131], [9.735, 3.705, 18.836], [5.552, 4.453, 16.369], [8.122, 3.73, 20.273], [8.502, 1.971, 18.531], [4.773, 6.884, 16.76], [2.209, 7.339, 15.303], [3.233, 5.399, 16.048], [3.375, 3.414, 17.037], [2.663, 7.28, 20.23], [10.234, 7.413, 17.454], [9.835, 8.368, 15.22], [4.831, 2.176, 15.414], [6.143, 5.572, 18.49], [8.985, 1.188, 15.274], [0.577, 4.575, 14.013], [5.268, 0.273, 14.65]]}, "run_times": ["melt and quench of 2 cells with the learned potential PET-MAD, 64 runs (167 atoms): 3,317 to 6,830 s each on 4 vCPUs (AMD EPYC).", "r²SCAN relaxation, 128 runs (167 atoms): 148 to 882 s each on 16 vCPUs (AMD EPYC, Intel Xeon).", "HSE06 single point, 4 runs (167 atoms): 535 to 853 s each on 16 vCPUs (AMD EPYC, Intel Xeon)."]}